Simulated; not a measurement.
{"formula": "MgSiN2", "space_group": "Pna2_1", "property": "surface energy and band edges", "of": {"face": "(0 1 0)", "termination": "N, with MgSi at 0.20 Å beneath it as cut"}, "method": {"name": "r²SCAN on a slab, with HSE06 for the band edges that are marked so", "program": "dft", "known_error": "In our tests on ten faces, ionisation energies were on average 0.4 eV off in HSE06 and 0.8 in r²SCAN, and up to 1.1 and 1.7 too low (MgO), and seven faces' affinities 0.3 and 0.4 eV off on average, and up to 0.9 and 1.2; the surface energy is untested."}, "notes": ["The band edges are the crystal's own, and leave out the face's states in the gap.", "The cut breaks 7.6 Mg–N (2.07 Å) and 7.6 Si–N (1.76 Å) bonds per nm², for the two new faces together.", "The slab is bare and stoichiometric. A learned potential (PET-OMat) chose its cut and starting positions, from which r²SCAN relaxed it, with its middle held. A reconstruction may have been missed.", "The remaining notes are on the crystal's structure and ground state.", "The gap in r²SCAN is typically 20 to 30% too narrow, by our tests."], "caution": "The crystal's structure or ground state is in some doubt; see the notes after the results.", "structure": {"cell": {"a": 5.271, "b": 6.454, "c": 4.985}, "sites": [["Mg", "4a", 0.0846, 0.1228, 0], ["Si", "4a", 0.0701, 0.6255, 0.0124], ["N", "4a", 0.0484, 0.5953, 0.3594], ["N", "4a", 0.1094, 0.1557, 0.423]], "relaxed_in": "r²SCAN", "starting_structure": "a calculated one from the Materials Project", "slab": {"atoms": 48, "thickness_A": 19.4, "surface_cell": {"a": 4.98, "b": 5.27, "gamma": 90.0}}}, "values": {"surface_energy_J_per_m2": 2.16, "ionisation_energy_eV": 5.84, "electron_affinity_eV": 1.08, "ionisation_energy_hse06_eV": 6.4, "electron_affinity_hse06_eV": 0.86, "gap_at_face_eV": 3.6, "filled_surface_states_above_valence_top_eV": 0.19, "empty_surface_states_below_conduction_bottom_eV": 0.97, "tensile_surface_stress_averaged_over_directions_N_per_m": -0.4, "outer_atoms_move_out_from_slab_middle_A": {"N": -0.02}}, "ground_state": {"method": "r²SCAN", "program": "dft", "energy_above_hull_meV_per_atom": 0, "magnetic_order": "none"}, "notes_on_the_results": {"notes": ["The remaining notes are on the crystal's structure and ground state.", "Learned potentials relaxed some other structures of this formula and put them higher, and DFT didn't calculate them, so one may still be lower."]}, "run_times": {"this_property": ["The learned potential PET-OMat, screening and relaxations of candidate slabs, 3 runs (at most 128 atoms): from 92 s (1 face) to 8.1 min (13 faces) on 16 vCPUs, summing to 12 min.", "r²SCAN relaxation in a fixed cell, 6 runs (cell with vacuum): from 24 s (32 atoms, 16 k-points, 4 steps) to 2.6 min (48 atoms, 8 k-points, 4 steps) on 16 vCPUs, summing to 7.4 min.", "r²SCAN single point, 9 runs: from 5 s (16 atoms, 100 k-points) to 24 s (32 atoms, 20 k-points, cell with vacuum) on 4 vCPUs (AMD EPYC), summing to 1.9 min.", "r²SCAN single point, 9 runs: from 13 s (48 atoms, 15 k-points, cell with vacuum) to 6.1 min (80 atoms, 77 k-points, cell with vacuum) on 16 vCPUs, summing to 13 min.", "r²SCAN single point (160 atoms, 42 k-points, cell with vacuum): 13 min on 32 vCPUs (AMD EPYC).", "r²SCAN single point with band energies, 3 runs (cell with vacuum): from 41 s (48 atoms, 20 k-points, bands at 29 k-points) to 1.7 min (80 atoms, 15 k-points, bands at 22 k-points) on 16 vCPUs (AMD EPYC), summing to 3.1 min.", "r²SCAN single point with band energies, 2 runs (16 atoms, bands at 1 k-point): 4 s (54 k-points) and 9 s (36 k-points) on 4 vCPUs.", "HSE06 single point with band energies (16 atoms, 36 k-points, bands at 1 k-point): 28 s on 16 vCPUs (AMD EPYC).", "HSE06 single point, 3 runs (cell with vacuum): from 65 s (32 atoms, 6 k-points) to 2.9 min (48 atoms, 6 k-points) on 16 vCPUs (AMD EPYC), summing to 5.2 min.", "Together these used 18 vCPU-hours.", "These runs were for 5 cuts of its faces together."]}}